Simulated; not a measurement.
{"formula": "ZrVAs", "space_group": "Pnma", "property": "orbital make-up of the electronic states", "method": {"name": "r²SCAN, with Löwdin's projections of the states", "program": "our DFT code", "known_error": "In our tests on 61 crystals, our DFT code and VASP agreed within 0.05 eV on a centre and 1 point on a share nine times in ten, but another choice of orbitals often changes a share by 10 to 60% of itself, and typically moves a centre by 0.1 eV, or by 0.3 for an early metal's d and 0.7 for a metal's p."}, "notes": ["Our DFT code projects the states on free atoms' orbitals, made orthogonal by Löwdin's method, and our own script averages over energy, so counts and shares are approximate.", "A shell's centre is the mean energy of the middle 80% of its filled states, over all its element's atoms, and its marks are the means around their 10% and 90% points. Its count includes its share of the bonds, so a formally empty shell has one too.", "Energies are from the Fermi level, and states are counted down to −17 eV. A shell may have gaps between its marks, so its centre is a mean and needn't be a level. Weight in a distant band can pull a mark far out, and the centre too.", "Densities of states are of both spins, and are converged to about 5%, except beside narrow peaks and in dips. Those at the Fermi level are averaged over about 0.1 eV, so beside a steep edge they take in its tail.", "The rest of the states lies in shells that aren't named, such as most elements' outer s, or in no orbital, as between the atoms. Most metals' empty p shells aren't projected on, so their neighbours' counts and shares take in part of that weight."], "caution": "The crystal's structure or ground state is in some doubt; see the notes after the results.", "structure": {"cell": {"a": 6.801, "b": 3.614, "c": 8.146}, "sites": [["Zr", "4c", 0.0415, 0.25, 0.1686], ["V", "4c", 0.1268, 0.25, 0.5587], ["As", "4c", 0.2577, 0.25, 0.8622]], "relaxed_in": "r²SCAN", "starting_structure": "a calculated one from the Open Quantum Materials Database"}, "values": {"filled_shells": {"Zr 4d": {"electrons_per_atom": 3.3, "centre_eV": -2.57, "lower_mark_eV": -7.0, "upper_mark_eV": -0.7}, "V 3d": {"electrons_per_atom": 4.0, "centre_eV": -1.84, "lower_mark_eV": -4.6, "upper_mark_eV": -0.6}, "As 4s": {"electrons_per_atom": 1.5, "centre_eV": -12.4, "lower_mark_eV": -12.9, "upper_mark_eV": -11.0}, "As 4p": {"electrons_per_atom": 3.7, "centre_eV": -4.61, "lower_mark_eV": -6.1, "upper_mark_eV": -3.0}}, "states_at_the_fermi_level_per_eV_per_atom": 0.26, "mean_states_per_eV_per_atom_in_ranges_from_the_fermi_level": {"−1.5 to 0 eV": 0.66, "−0.3 to 0 eV": 0.34, "0 to 0.3 eV": 0.36, "0 to 1.5 eV": 0.84}, "shares_at_the_fermi_level_percent": {"V 3d": 49, "Zr 4d": 39, "As 4p": 6, "As 4s": 1, "the rest": 5}, "states_at_the_fermi_level_per_eV_per_atom_of_its_element": {"Zr 4d": 0.3, "V 3d": 0.37, "As 4s": 0.005, "As 4p": 0.048}}, "ground_state": {"method": "r²SCAN", "program": "our DFT code", "energy_above_hull_meV_per_atom": 6, "magnetic_order": "antiferromagnetic"}, "notes_on_the_results": {"notes": ["Within 1.5 eV of the Fermi level the density of states, per eV and atom and averaged over about 0.1 eV, is highest (1.40) at the lower end of that range. Within 1.5 eV of the Fermi level it is lowest (0.23) at +0.05 eV.", "The remaining notes are on the crystal's structure and ground state.", "The crystal lies 6 meV per atom above another structure of this formula, one from our own calculations in space group I4/mmm.", "Only some starts reach its moments, and DFT often gives such a metal moments that the real one lacks, so this one's may not be real."]}, "run_times": {"this_property": ["Our DFT code, r²SCAN single point with density of states (12 atoms, 250 k-points, 1,440-point k-mesh for the density of states, spin-polarised): 2.6 min on 16 vCPUs (AMD EPYC)."]}}